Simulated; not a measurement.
{"formula": "Ca4Cu5Ge3", "space_group": "Cm", "property": "electric field gradients and quadrupole couplings", "method": {"name": "r²SCAN", "program": "dft", "known_error": "In our tests on 74 crystals, 83 quadrupole couplings of various elements lay typically 10% from the measured ones, and within 25% four times in five, though small ones can be far off."}, "notes": ["The gradients are for atoms at rest. Vzz is the tensor's principal value of largest size. A coupling is the size of eQVzz/h, for the isotope's tabulated quadrupole moment Q (Stone, IAEA, INDC(NDS)-0833, 2021). A site's number counts its element's sites in the structure's order."], "caution": "Some of these results are doubtful; see the notes after them.", "structure": {"cell": {"a": 10.275, "b": 4.341, "c": 10.146, "beta": 92.51}, "sites": [["Ca", "2a", 0, 0, 0], ["Ca", "2a", 0.202, 0, 0.2873], ["Ca", "2a", 0.497, 0, 0.4903], ["Ca", "2a", 0.7007, 0, 0.7917], ["Cu", "2a", 0.2033, 0, 0.5831], ["Cu", "2a", 0.4083, 0, 0.7901], ["Cu", "2a", 0.4837, 0, 0.1883], ["Cu", "2a", 0.7178, 0, 0.0884], ["Cu", "2a", 0.9058, 0, 0.283], ["Ge", "2a", 0.2956, 0, 0.0055], ["Ge", "2a", 0.7949, 0, 0.5058], ["Ge", "2a", 0.9858, 0, 0.6965]], "relaxed_in": "r²SCAN", "starting_structure": "a guess, made by putting other elements into another crystal's structure, and relaxing or resizing it with learned potentials"}, "values": {"sites": {"Ca1": {"Vzz_1e21_V_per_m2": 0.49, "asymmetry": 0.28, "isotope": "43Ca", "quadrupole_coupling_size_MHz": 0.483, "highest_NQR_line_MHz": 0.103}, "Ca2": {"Vzz_1e21_V_per_m2": 0.55, "asymmetry": 0.58, "isotope": "43Ca", "quadrupole_coupling_size_MHz": 0.547, "highest_NQR_line_MHz": 0.113}, "Ca3": {"Vzz_1e21_V_per_m2": -0.69, "asymmetry": 0.74, "isotope": "43Ca", "quadrupole_coupling_size_MHz": 0.676, "highest_NQR_line_MHz": 0.136}, "Ca4": {"Vzz_1e21_V_per_m2": 0.63, "asymmetry": 0.92, "isotope": "43Ca", "quadrupole_coupling_size_MHz": 0.619, "highest_NQR_line_MHz": 0.121}, "Cu1": {"Vzz_1e21_V_per_m2": 8.03, "asymmetry": 0.17, "Vzz_axis": "at 85° to its shortest bond (to Ge)", "isotope": "63Cu", "quadrupole_coupling_size_MHz": 42.7, "highest_NQR_line_MHz": 21.4}, "Cu2": {"Vzz_1e21_V_per_m2": 7.04, "asymmetry": 0.16, "Vzz_axis": "at 86° to its shortest bond (to Ge)", "isotope": "63Cu", "quadrupole_coupling_size_MHz": 37.5, "highest_NQR_line_MHz": 18.8}, "Cu3": {"Vzz_1e21_V_per_m2": 3.03, "asymmetry": 0.07, "Vzz_axis": "at 60° to its shortest bond (to Cu)", "isotope": "63Cu", "quadrupole_coupling_size_MHz": 16.1, "highest_NQR_line_MHz": 8.07}, "Cu4": {"Vzz_1e21_V_per_m2": 4.87, "asymmetry": 0.99, "isotope": "63Cu", "quadrupole_coupling_size_MHz": 25.9, "highest_NQR_line_MHz": 14.9}, "Cu5": {"Vzz_1e21_V_per_m2": -3.86, "asymmetry": 0.87, "Vzz_axis": "towards a neighbouring Ge", "isotope": "63Cu", "quadrupole_coupling_size_MHz": 20.5, "highest_NQR_line_MHz": 11.5}, "Ge1": {"Vzz_1e21_V_per_m2": 3.93, "asymmetry": 0.38, "isotope": "73Ge", "quadrupole_coupling_size_MHz": 18.6, "highest_NQR_line_MHz": 3.07}, "Ge2": {"Vzz_1e21_V_per_m2": 10.8, "asymmetry": 0.11, "isotope": "73Ge", "quadrupole_coupling_size_MHz": 51.4, "highest_NQR_line_MHz": 8.55}, "Ge3": {"Vzz_1e21_V_per_m2": 10.8, "asymmetry": 0.04, "isotope": "73Ge", "quadrupole_coupling_size_MHz": 51.3, "highest_NQR_line_MHz": 8.55}}}, "ground_state": {"method": "r²SCAN", "program": "dft", "energy_above_hull_meV_per_atom": 46, "magnetic_order": "none"}, "notes_on_the_results": {"notes": ["By Löwdin's projections, Cu1's d orbitals hold 9.74 electrons, and dxy + dx²−y² − (dxz + dyz)/2 − dz² is −0.03, with z along the axis of Vzz; Cu2's d orbitals hold 9.74 electrons, and dxy + dx²−y² − (dxz + dyz)/2 − dz² is −0.03, with z along the axis of Vzz; Cu4's d orbitals hold 9.75 electrons, and dxy + dx²−y² − (dxz + dyz)/2 − dz² is −0.01, with z along the axis of Vzz. These counts move charge from anions to cations, so they compare only between sites with like neighbours, and to about 0.03 electron. A positive imbalance makes Vzz more positive, but uneven p orbitals, which aren't counted, often outweigh it.", "At Ca1, Ca2, Ca3, Ca4, Ge1, Ge2 and Ge3, a coarser mesh of k-points may change the gradient by up to a quarter, or by 0.04 × 10²¹ V/m² where it is small.", "Where the asymmetry is near 1, Vzz's sign and axis say little."]}, "run_times": {"this_property": ["r²SCAN single point with electric field gradients, 2 runs (12 atoms): 29 s (384 k-points) and 39 s (960 k-points) on 16 vCPUs (AMD EPYC).", "r²SCAN single point (12 atoms, 384 k-points): 40 s on 16 vCPUs (AMD EPYC).", "Together these used 29 vCPU-minutes."]}}